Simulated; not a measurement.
{"material": "amorphous Al₆₇Mg₂₄Si₉ oxide", "family": "silicate glasses and oxynitrides", "design": {"base": "Al", "second": "Mg", "second_percent": 24, "third": "Si", "third_percent": 9, "fourth": null, "fourth_percent": 0, "nitrogen": 0}, "nominal_atomic_percent": {"Al": 27.63, "Mg": 9.9, "O": 58.76, "Si": 3.71}, "method": "The learned potential PET-MAD-S 1.6 cooled 6 melts of about 102 atoms (starting temperature 3100 to 3500 K) at 69 to 78 K/ps, with its pressure corrected to DFT's, to 45% of their starting temperature, and then to 300 K in a few ps. r²SCAN+rVV10 then relaxed each glass's atoms and volume at 0 K. Springs kept the hot anions from pairing. So fast a quench leaves more disorder than a real glass has, and the composition may really crystallise or unmix. VASP then calculated the cells in r²SCAN+rVV10 at one k-point, without spin. A cell counts as relaxed if no force is over 0.15 eV/Å. A learned potential proposes how the ions follow a strain or a field, and directions in which it slides are pinned. That can leave one cell's modulus a fifth too high. The moduli are Voigt's averages, an upper bound. Neighbours are counted within 1.32 times the cation's usual distance to its three nearest anions, and their means are over the cations. The mean bond length averages each kind of bond's median. The formation energy is from the elements' crystals and molecules, whose runs had their own cutoff and k-meshes, with no correction. The electrons' responses are plain r²SCAN's. The spectrum is of independent electrons on a finer mesh, with the empty bands raised by HSE06's shift. Tauc's line is fitted where α is 30,000 to 200,000 per cm, and no gap is given where it ends well below the cells' lowest transitions. The index is at 633 nm, from ε∞ in a finite field, with that spectrum's dispersion.", "check_against_measurements": {"summary": "Against measurements on dense films and bulk glasses of oxides and oxynitrides, this method's mean error, and its root-mean-square error in a change, were: density 1% low and 5% (45 cases); Young's modulus 18% low and 21% (29 cases); index 1% high and 3% (34 cases); dielectric constant κ 3% low and 37% (76 cases); Tauc gap 13% low and 23% (31 cases, and 1 with no value). Over amorphous materials of all sorts, they were 1% high and 2% for 50 bond lengths, and 1% high and 13% for 53 coordination numbers. No formation energy or thermal conductivity was compared.", "properties": {"density": {"bar": "met", "least_change_taken_as_resolved": "12%"}, "Young's modulus": {"bar": "missed, with an error in a change of 21% (23% among films), against a bar of 11% and 64% for predicting no change", "least_change_taken_as_resolved": "26%"}, "refractive index": {"bar": "missed, with an error in a change of 4.1% among films, against a bar of 3.5% and 19% for predicting no change", "least_change_taken_as_resolved": "7%"}, "dielectric constant κ": {"bar": "missed, with an error in a change of 37% (45% among films), against a bar of 15% and 90% for predicting no change", "least_change_taken_as_resolved": "57%"}, "Tauc gap": {"bar": "missed, with an error in a change of 23%, against a bar of 9% and 39% for predicting no change", "least_change_taken_as_resolved": "26%"}, "mean bond length": {"bar": "missed, with an error in a change of 2.7% among films, against a bar of 2% and 22% for predicting no change", "least_change_taken_as_resolved": "4%"}, "mean coordination number": {"bar": "missed, with an error in a change of 13% (15% among films), against a bar of 10% and 69% for predicting no change", "least_change_taken_as_resolved": "17%"}}}, "density_g_per_cm3": {"mean": 3.017, "standard_error": 0.012, "cells": 6}, "youngs_modulus_gpa": {"mean": 137.826, "standard_error": 6.389, "cells": 6}, "refractive_index": {"mean": 1.649, "standard_error": 0.001, "cells": 4}, "static_dielectric_constant": {"mean": 8.113, "standard_error": 0.182, "cells": 4}, "tauc_gap_ev": {"mean": 5.371, "standard_error": 0.018, "cells": 4}, "mean_coordination": {"mean": 4.51, "standard_error": 0.058, "cells": 6}, "mean_bond_length_angstrom": {"mean": 1.846, "standard_error": 0.007, "cells": 6}, "formation_energy_ev_per_atom": {"mean": -3.142, "standard_error": 0.002, "cells": 6}, "reuss_lower_bound_on_youngs_modulus_gpa": 123.353, "neighbours": {"Al": {"O": {"number": 4.405, "median_distance_angstrom": 1.795}}, "Mg": {"O": {"number": 5.0, "median_distance_angstrom": 2.039}}, "O": {"Al": {"number": 2.067, "median_distance_angstrom": 1.795}, "Mg": {"number": 0.838, "median_distance_angstrom": 2.039}, "Si": {"number": 0.257, "median_distance_angstrom": 1.631}}, "Si": {"O": {"number": 4.0, "median_distance_angstrom": 1.631}}}, "spectrum": {"note": "Near and below the gap it includes the defect states that so fast a quench leaves.", "photon_energy_ev": [4.4, 4.9, 5.4, 5.9, 6.4, 6.9, 7.4, 7.9, 8.4], "epsilon_2": [0.0, 0.001, 0.008, 0.078, 0.177, 0.327, 0.568, 0.756, 0.897]}, "notes_on_the_results": {"remarks": ["HSE06's highest filled and lowest empty levels at Γ, which may be a defect's, lie 5.01, 5.45, 5.05, 5.22 eV apart in the cells. It puts the six levels on each side of the gap 1.13 eV further apart, on average, than r²SCAN does.", "Tauc's line is fitted to the cells' mean r²SCAN spectrum of independent electrons, raised by that much, where α is 30,000 to 200,000 cm⁻¹. α first reaches 10,000 cm⁻¹ at 5.85 eV and 100,000 cm⁻¹ at 7.30 eV.", "The cells' own indices are 1.649, 1.653, 1.649, 1.647, and those cells' mean density is 3.004 g/cm³."]}, "run_times": ["melt and quench on the learned potential PET-MAD-S 1.6 (with VASP's single points, to correct its pressure), 6 runs (99 to 102 atoms): 6,591 to 8,798 s each on 4 vCPUs (AMD EPYC).", "r²SCAN+rVV10 relaxation in VASP, 6 runs (99 to 102 atoms): 262 to 498 s each on 16 vCPUs (AMD EPYC).", "r²SCAN response to a field in VASP, 4 runs (99 to 102 atoms): 546 to 720 s each on 16 vCPUs (AMD EPYC).", "r²SCAN+rVV10 force constants in VASP, 4 runs (99 to 102 atoms): 366 to 611 s each on 16 vCPUs (AMD EPYC, Intel Xeon).", "r²SCAN+rVV10 elastic constants in VASP, 6 runs (99 to 102 atoms): 682 to 963 s each on 16 vCPUs (AMD EPYC, Intel Xeon).", "HSE06 levels in VASP, 4 runs (99 to 102 atoms): 93 to 1,022 s each on 16 vCPUs (AMD EPYC, Intel Xeon).", "r²SCAN optical spectrum in VASP, 4 runs (99 to 102 atoms): 429 to 587 s each on 16 vCPUs (AMD EPYC)."]}